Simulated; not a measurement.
{"formula": "Al3O3N", "space_group": "R-3m", "property": "point defect", "of": {"defect": "Mg on Al's site", "site": ["Al", "3a", 0, 0, 0]}, "method": {"name": "r²SCAN supercell at one k-point, searched from several starting structures in PBEsol, corrected for its size, and set against HSE06's band edges", "program": "VASP 6.6.1, with our DFT code for the band edges and the permittivity, and pydefect 0.10.1 for the correction", "known_error": "Twenty-four acceptors' levels were 0.26 eV from measured ones on average, and mostly too deep, and localised holes were up to 0.8 eV too deep; formation energies were 0.5 eV off for Schottky and Frenkel pairs, nearly all in halides, and a like calculation of neutral oxygen vacancies was 0.8 eV off."}, "notes": ["The remaining notes are on the crystal's structure and ground state.", "The gap in r²SCAN is typically 20 to 30% too narrow, by our tests."], "caution": "Some of these results are doubtful; see the notes after them.", "values": {"host_band_gap_eV": 5.85, "stable_charges": [0, -1], "further_charges_may_be_stable": true, "transition_levels": [{"charges": "0/-1", "above_valence_band_eV": 1.31, "below_conduction_band_eV": 4.54, "kind": "hole localised at the defect"}], "formation_energy_with_fermi_level_at_valence_band_top_eV": {"0": 1.87, "-1": 3.18}, "formation_energy_with_fermi_level_in_mid_gap_eV": 0.25, "growth_for_these_energies": {"favours_the_defect": "most", "chemical_potentials_from_elements_at_0_K_eV": {"Mg": -2.21, "Al": -2.23}, "in_equilibrium_with": ["the phases into which the crystal would decompose, in its place", "N₂ gas at 1000 K and 1 bar", "solid AlN from the Materials Project", "solid Al₂O₃ from the Materials Project", "solid MgAl₂O₄ from the Materials Project"]}, "unpaired_electrons": {"0": 1, "-1": 0}, "capture_of_a_carrier": {"charge_before": 0, "captures": "electron", "zero_phonon_line_eV": 4.55, "relaxation_energy_eV": 1.31, "mean_phonon_energy_meV": 79, "huang_rhys_factor": 16.6, "classical_barrier_to_nonradiative_capture_eV": 2.01, "emission_peak_if_radiative_eV": 3.24, "emission_width_at_300_K_eV": 0.79}}, "structure": {"cell": {"a": 5.617, "c": 13.954}, "sites": [["Al", "3a", 0, 0, 0], ["Al", "6c", 0, 0, 0.3675], ["Al", "9d", 0.5, 0, 0.5], ["O", "18h", 0.1579, 0.8421, 0.0826], ["N", "6c", 0, 0, 0.2376]], "relaxed_in": "r²SCAN", "starting_structure": "a calculated one from the Materials Project"}, "ground_state": {"method": "r²SCAN", "program": "our DFT code", "energy_above_hull_meV_per_atom": 57, "magnetic_order": "none"}, "notes_on_the_results": {"notes": ["Charges from +1 to −1 were calculated, in a supercell of 84 atoms whose images lie 9.8 Å apart. There, at one mean-value k-point, away from Γ, VASP relaxed ten defect structures with PBEsol, and then, with r²SCAN, the best at each charge that the defect held. A relaxation stops, often at its first step in the second functional, once it is predicted to gain under 4 meV more in the first or 8 meV in the second, and that gain is counted. One that runs out of steps may have up to 50 meV left. The size correction (after Kumagai and Oba) uses a static permittivity of 9.6 to 10.2 by axis. Of three sites it is on the one that is lowest at a charge of −1, by 0.68 and 1.13 eV in PBEsol. Its other charges were started only there, and on another site its levels may differ.", "Aligned by the mean electrostatic potential, HSE06's valence-band top lies 0.78 eV below r²SCAN's, and its conduction-band bottom 0.06 eV above r²SCAN's, whose gap is 5.01 eV with the supercell's settings. Unless it is said below, a deep level stays put while those edges move, so its depth changes by that edge's shift.", "At the level (0/−1) the hole is localised on a single N (one with 4 Al neighbours). Its energy is taken from the orbital that it empties, in the distorted cell with that orbital filled, since r²SCAN would spread it out, and moves with the valence-band top from r²SCAN to HSE06. It isn't known whether the defect can turn positive, since no starting structure put a second hole into the first one's distortion.", "At a charge of −1, it has 6 O at 2.04 Å, where Al had 6 O at 1.92 Å. At a charge of 0 the defect has the localised hole. 65% of its orbital is on one N, with 12% in all on two O nearby. The N's 4 bonds to Al, of 1.82 to 1.91 Å, lengthen by between 0.05 and 0.19 Å.", "These energies put the crystal 57 meV per atom above its competing phases of other formulas, so it is taken as level with them, which narrows the chemical potentials' range or fixes them.", "At a charge of 0 the defect can capture an electron from the conduction-band bottom, which frees 4.55 eV. The atoms then move, by 1.3 amu^½ Å in mass-weighted distance, and give 1.31 eV to phonons, so the emission peaks at 3.24 eV. Of that relaxation, 0.40 eV is the correction for the cell's size, mostly for the ions' polarisation beyond it. The motion and its forces are only those within the cell. By the forces that set off that motion, the phonons' mean energy is 79 meV, and so the Huang–Rhys factor is 17. That makes the band 0.76 eV wide at half its height in the cold, and 0.79 eV at 300 K. The two states' parabolas cross 2.0 eV up, which is the classical barrier to capture without light. Any error in HSE06's gap passes into these energies. Stiff modes rule the phonons' mean energy, so the Huang–Rhys factor is a lower bound. In our tests in GaN, this method's emission peaks were 0.15 to 0.9 eV too low.", "By this method a hole also traps itself in the perfect crystal, by 0.80 eV, so no more than the rest of its depth binds it to the defect.", "N₂ and O₂ are taken as no richer than at 1000 K and 1 bar, and all else is at 0 K. With the Fermi level less than 2.68 eV below the conduction-band bottom its energy is below zero, so it would form until it had pushed the Fermi level back. No growth is in equilibrium with so unstable a crystal. Its own atoms' chemical potentials are on average 0.06 eV higher than those that are used, and one element's may be many times that, which would shift the formation energies, but not the levels.", "Only the nearest neighbours are listed, so longer bonds may be left out. HSE06 often makes so wide a gap too narrow, by a few tenths of an eV or, in the widest, by over 2 eV, so levels may lie further from one edge or both than is given, and one just inside the true gap may be missed. The edges' error also passes into the formation energies of charged states, and of those with a shallow or localised carrier.", "Another form of this crystal is 4 meV per atom lower, so this one may be unstable to a distortion that this supercell can't hold."]}, "run_times": {"this_property": ["Our DFT code, r²SCAN single point (14 atoms, 4×4×4 k-mesh): 5 s on 4 vCPUs (AMD EPYC).", "Our DFT code, HSE06 single point (14 atoms, 50 k-points): 9 s on 16 vCPUs (AMD EPYC).", "Our DFT code, r²SCAN single point with band energies (14 atoms, 5×5×5 k-mesh, bands at 4 k-points): 9 s on 4 vCPUs (AMD EPYC).", "Our DFT code, r²SCAN DFPT Γ-point phonons, permittivity and Born charges with their ground state (14 atoms, 4×4×4 k-mesh, further k-points of its own for the field's response): 13 s on 16 vCPUs (AMD EPYC).", "pydefect, finite-size charge corrections, 16 runs: 2 to 8 s each on 4 vCPUs, summing to 82 s.", "Its runs, timed or not, include those on the perfect crystal, and any on an element, but not those behind its hull of competing phases."]}}